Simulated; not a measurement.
{"formula": "Na2LiPaS4", "space_group": "P2/m", "property": "band gap", "method": {"name": "HSE06, without phonons or spin–orbit coupling, but for the values that name the coupling", "program": "dft", "known_error": "In our three tests on gaps that end in an empty f level, HSE06 without spin–orbit coupling lay 0 to 1.1 eV above the measured optical gap."}, "notes": ["HSE06's band edges were sought on its k-mesh, at points where the ground state's bands lie at or near their edges, and where its own levels pointed to a narrower gap. So a place that symmetry doesn't fix is usually taken from those bands, and is only rough.", "The change that spin–orbit coupling makes to the gap is from HSE06 made self-consistent with it.", "Coordinates of k are in the reciprocal axes of the conventional cell.", "The remaining notes are on the crystal's structure and ground state.", "Few compounds of Pa have been made, so a missing competing phase is likelier than usual."], "values": {"band_gap_eV": 2.79, "gap_type": "indirect, but nearly direct", "valence_top_at": "near k = (0.33, 0.14, 0.34)", "conduction_bottom_at": "near k = (0.33, 0.33, −0.33)", "least_direct_gap_eV": 2.8, "least_direct_gap_at": "zone-boundary point k = (0.5, 0.5, −0.5)", "band_gap_with_spin_orbit_eV": 2.64, "least_direct_gap_with_spin_orbit_eV": 2.66}, "structure": {"cell": {"a": 6.57, "b": 4.038, "c": 6.88, "beta": 107.8}, "sites": [["Na", "1a", 0, 0, 0], ["Na", "1e", 0.5, 0.5, 0], ["Li", "1f", 0, 0.5, 0.5], ["Pa", "1g", 0.5, 0, 0.5], ["S", "2m", 0.2568, 0, 0.7258], ["S", "2n", 0.262, 0.5, 0.2789]], "relaxed_in": "r²SCAN", "starting_structure": "a calculated one from the Alexandria database"}, "ground_state": {"method": "r²SCAN", "program": "dft", "energy_above_hull_meV_per_atom": 23, "band_gap_eV": 1.81, "band_gap_with_spin_orbit_eV": 1.63, "magnetic_order": "none"}, "run_times": {"this_property": ["HSE06 single point with band energies, 2 runs (8 atoms): 19 s (24 k-points, bands at 4 k-points) and 51 s (54 k-points, bands at 11 k-points) on 16 vCPUs.", "HSE06+SOC single point with band energies (8 atoms, 24 k-points, bands at 4 k-points): 1.8 min on 16 vCPUs (Intel Xeon).", "Together these used 48 vCPU-minutes."]}}